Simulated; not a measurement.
{"formula": "BaAg2SiTe2Se2", "space_group": "C2", "property": "infrared spectrum", "method": {"name": "r²SCAN+rVV10, from the harmonic vibrations at Γ and the Born charges, with the response to a field in r²SCAN", "program": "dft", "known_error": "In our tests of r²SCAN on 200 measured infrared and Raman lines of 41 crystals, half of the frequencies were within 1.6% and nine in ten within 7%, soft ones worst, but no intensity was compared with a measurement."}, "notes": ["By symmetry, the optical modes are 9A + 12B, seen in both Raman and infrared spectra.", "Only a few kinds of bond are examined in naming a mode's motion, so it may also stretch others.", "The lines are at their harmonic, transverse frequencies. Stability away from Γ wasn't calculated. Intensities are areas, averaged over directions and for a mole of the formula as it's written. A relative one has the largest as 100. Brackets give the direction of the field that is absorbed. Only the main shares of the kinetic energy are given.", "The values leave out spin–orbit coupling.", "The remaining notes are on the crystal's structure and ground state.", "r²SCAN+rVV10 puts Cu's and Ag's filled d levels too high, so such a compound's gap is typically 0.6 to 1.1 eV too narrow, and can close."], "caution": "Some of these results are doubtful; see the notes after them.", "structure": {"cell": {"a": 10.027, "b": 8.425, "c": 7.299, "beta": 132.49}, "sites": [["Ag", "2a", 0, 0, 0], ["Ag", "2a", 0, 0.3561, 0], ["Ba", "2b", 0, 0.6536, 0.5], ["Si", "2b", 0, 0.1374, 0.5], ["Te", "4c", 0.2028, 0.3061, 0.8869], ["Se", "4c", 0.1829, -0.0114, 0.4885]], "relaxed_in": "r²SCAN+rVV10", "starting_structure": "a calculated one from the Open Quantum Materials Database"}, "values": {"infrared_active_lines": 21, "strongest_line_cm-1": 415, "its_intensity_km_per_mol": 321, "total_intensity_km_per_mol": 1429, "highest_polar_longitudinal_frequency_cm-1": 426, "lines": [{"frequency_cm-1": 18, "symmetry": "B (⊥ b)", "relative_intensity": 6, "raman_active": true, "kinetic_energy": "Ag 79%"}, {"frequency_cm-1": 32, "symmetry": "B (⊥ b)", "relative_intensity": 0, "raman_active": true, "kinetic_energy": "Ba 41%, Se 24%, Te 20%"}, {"frequency_cm-1": 40, "symmetry": "A (∥ b)", "relative_intensity": 3, "raman_active": true, "kinetic_energy": "Ag 72%"}, {"frequency_cm-1": 45, "symmetry": "B (⊥ b)", "relative_intensity": 1, "raman_active": true, "kinetic_energy": "Ag 46%, Te 26%, Ba 15%"}, {"frequency_cm-1": 59, "symmetry": "A (∥ b)", "relative_intensity": 0, "raman_active": true, "kinetic_energy": "Ag 95%"}, {"frequency_cm-1": 61, "symmetry": "B (⊥ b)", "relative_intensity": 22, "raman_active": true, "kinetic_energy": "Ag 60%, Se 15%"}, {"frequency_cm-1": 84, "symmetry": "B (⊥ b)", "relative_intensity": 6, "raman_active": true, "kinetic_energy": "Te 33%, Ag 32%, Se 17%"}, {"frequency_cm-1": 89, "symmetry": "A (∥ b)", "relative_intensity": 21, "raman_active": true, "kinetic_energy": "Ba 48%, Te 29%, Se 16%"}, {"frequency_cm-1": 99, "symmetry": "A (∥ b)", "relative_intensity": 2, "raman_active": true, "kinetic_energy": "Te 60%, Se 33%"}, {"frequency_cm-1": 104, "symmetry": "B (⊥ b)", "relative_intensity": 23, "raman_active": true, "kinetic_energy": "Ba 50%, Te 35%"}, {"frequency_cm-1": 107, "symmetry": "B (⊥ b)", "relative_intensity": 16, "raman_active": true, "kinetic_energy": "Se 49%, Ba 31%, Te 16%"}, {"frequency_cm-1": 111, "symmetry": "A (∥ b)", "relative_intensity": 0, "raman_active": true, "kinetic_energy": "Se 78%, Te 16%"}, {"frequency_cm-1": 124, "symmetry": "B (⊥ b)", "relative_intensity": 0, "raman_active": true, "kinetic_energy": "Se 51%, Te 21%, Ag 17%"}, {"frequency_cm-1": 127, "symmetry": "A (∥ b)", "relative_intensity": 0, "raman_active": true, "kinetic_energy": "Te 78%, Se 21%"}, {"frequency_cm-1": 141, "symmetry": "A (∥ b)", "relative_intensity": 18, "raman_active": true, "kinetic_energy": "Te 45%, Se 42%"}, {"frequency_cm-1": 154, "symmetry": "B (⊥ b)", "relative_intensity": 26, "raman_active": true, "kinetic_energy": "Se 56%, Ag 35%"}, {"frequency_cm-1": 180, "symmetry": "B (⊥ b)", "relative_intensity": 6, "raman_active": true, "kinetic_energy": "Ag 57%, Te 39%"}, {"frequency_cm-1": 190, "symmetry": "A (∥ b)", "relative_intensity": 0, "raman_active": true, "kinetic_energy": "Se 70%, Te 25%"}, {"frequency_cm-1": 348, "symmetry": "B (⊥ b)", "relative_intensity": 95, "raman_active": true, "kinetic_energy": "Si 88%"}, {"frequency_cm-1": 377, "symmetry": "A (∥ b)", "relative_intensity": 96, "raman_active": true, "kinetic_energy": "Si 84%", "motion": "stretches Si–Se"}, {"frequency_cm-1": 415, "symmetry": "B (⊥ b)", "relative_intensity": 100, "raman_active": true, "kinetic_energy": "Si 81%, Se 19%", "motion": "stretches Si–Se"}]}, "ground_state": {"method": "r²SCAN+rVV10", "program": "dft", "energy_above_hull_meV_per_atom": 39, "magnetic_order": "none"}, "notes_on_the_results": {"notes": ["The second strongest line, at 377 cm⁻¹, is 96% as strong as the strongest, so a small error could make them change places.", "The Born charges, as means over directions and each element's atoms, are 1.17 for Ag, 2.76 for Ba, 2.54 for Si, −1.66 for Te and −2.16 for Se. A line's dipole needn't follow from the mean Born charges, since their principal values run from 0.32 to 1.74 for Ag, from −2.24 to −1.18 for Te and from −2.78 to −1.65 for Se.", "The lowest vibration at Γ, at 18 cm⁻¹, is too near zero to tell whether the crystal would distort."]}, "run_times": {"this_property": ["r²SCAN+rVV10 finite-difference Γ-point phonons with their ground state, 2 runs (8 atoms): 2.5 min (180 k-points) and 15 min (648 k-points) on 16 vCPUs.", "r²SCAN DFPT permittivity and Born charges with their ground state (8 atoms, 180 k-points, further k-points of its own for the field's response): 3.7 min on 16 vCPUs (Intel Xeon).", "Together these used 5.7 vCPU-hours."]}}